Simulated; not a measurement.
{"material": "amorphous SiO₂/largely crystalline HfO₂ with an oxide layer of Pr, at 3.6×10¹⁴ cations/cm²", "family": "thinner and thicker dipole layers between amorphous silica and largely crystalline hafnia", "design": {"dopant": "Pr", "codopant": null, "share": 50, "cations": 4}, "added_cations_1e14_per_cm2": {"Pr": 3.63}, "method": "Learned potentials made this structure. NEP89 quenched the two films, and PET-MAD relaxed them, and then, with every mass set to 25 u, melted the middle of the stack at 5000 K, held it at 3200 K for 4.5 ps, cooled it to 1400 K in 9 ps and then to 100 K, and relaxed it. r²SCAN in our DFT code at 500 eV (PAW, Γ point, dipole correction) then relaxed it for up to 12 steps, towards 0.12 eV/Å. Atoms tagged 0 stayed where the potentials put them, and those tagged 2 moved as one body. The undoped stacks' and crystalline oxides' values were calculated beforehand in our DFT code, with the same PAW files. A threshold shift is the vacuum step of a blank, which is the same stack with a layer of HfO₂, less this stack's. The learned potential is poor for open 4f shells, so it melted La in place of Pr, and only the DFT relaxation tells the two apart. There Pr is trivalent, with its 4f electrons held in the core, so their levels are left out of the gap. The blank's layer has as many cations as this one. What HSE06 adds to the blank is taken from a blank with eight. No cell was tested for whether bonds still join the silica to the hafnia.", "check_against_measurements": "At this dose the method failed its check. With La, Al and Y, mean shifts from the blank were 0.165 V off, where predicting no shift gives 0.166, though the three came out in the measured order. From the stack with no layer, which wasn't the check's zero, they were 0.05 V off. The measured values were interpolated or scaled from other doses, and the other elements and quantities are unchecked at this one. No measured shift was compared for Pr.", "limits": "There is no silicon channel, gate metal or fixed charge, and the layer was put at the interface by hand. The potentials have no explicit long-range electrostatics. PET-MAD's energies favour large dipoles more than r²SCAN's do, so it probably exaggerates differences between layers. The slab's free faces can set its gap. The melt's height is fixed by an assumed volume for each oxide, which the added thickness mostly repeats.", "note": "This is one small glass. Its step scatters from glass to glass by 0.6 to 1.2 V, depending on the layer, so only the mean of many is a prediction. A state's shares are as our DFT code divides it among the atoms, and another division would give other shares.", "caution": "Some of these results are doubtful; see the notes after them.", "zero_of_the_shifts": "The blank only adds HfO₂ to HfO₂, which should shift nothing, yet its vacuum step lies 0.21 ± 0.05 V from that of the stack with no layer, for an unknown cause. So the zero of these shifts is unsure by about that much, and those from the blank were mostly more negative than the measured ones.", "threshold_shift_of_all_cells_V": {"mean": -0.309, "standard_error": 0.072, "cells": 127, "mean_from_the_stack_with_no_layer": -0.095}, "r2SCAN": {"vacuum_step_hafnia_less_silica_eV": -1.618, "slab_gap_eV": 3.959, "highest_filled_state_shares": {"Si": 0.0, "O": 0.94, "Hf": 0.06, "Pr": 0.0}, "lowest_empty_state_shares": {"Si": 0.0, "O": 0.39, "Hf": 0.59, "Pr": 0.02}, "threshold_shift_V": -0.202, "largest_force_left_eV_per_angstrom": 0.118, "dopants": {"Pr": {"effective_coordination_number": 4.76, "oxygen_bond_angstrom": 2.364, "share_of_its_oxygens_on_Si": 0.61, "share_of_its_oxygens_on_Hf": 0.57}}, "Si_O_Si_bridges": 42, "oxygens_on_one_Si": 12, "O_O_bonds": 0}, "structure_from_the_learned_potentials": {"cell_angstrom": [10.5, 10.5, 28.0], "elements": "Si Si Si O O O O O Si O O O O O O O O O Si O Si O O O Si O O O O O Si O Si O O Si Si O Si Si Si O O O Si O O O Si O O Si O Si Si O O O O O O O O Si O O O Si Si O Si Si Hf O O Hf Hf O Hf O O O O O O Hf O Hf O Hf Hf O O Hf Hf O O O O Hf O O Hf O O O O Hf Hf Hf O Hf O O O O O Hf O O O O O Hf O Hf Hf O Hf O O O Hf O Hf O O O O O Hf O O O Pr O Pr O O O O Pr Pr O", "tags": "1010001100100101101101001010101101011000111101100110110100011001010110001221222122211212222212121222111211211122111121211121212211112222212111211111111111", "positions_angstrom": [[4.942, 3.613, 11.171], [5.356, 6.507, 6.013], [5.616, 1.481, 9.243], [4.18, 5.397, 5.852], [1.628, 4.806, 5.78], [1.114, 8.47, 7.947], [6.232, 0.057, 9.597], [6.086, 0.985, 13.911], [8.049, 5.33, 6.225], [6.78, 2.412, 8.678], [2.512, 0.112, 14.333], [6.089, 2.103, 6.161], [2.906, 4.525, 8.076], [4.154, 9.964, 11.319], [0.042, 10.028, 6.148], [9.154, 4.391, 14.832], [4.406, 3.229, 12.668], [6.75, 5.894, 5.419], [2.404, 4.436, 9.579], [5.509, 8.107, 9.955], [1.043, 8.726, 6.355], [7.691, 6.193, 12.078], [2.514, 9.02, 5.795], [9.442, 9.755, 8.481], [0.654, 1.745, 9.65], [4.476, 9.098, 7.699], [3.763, 4.448, 10.479], [7.927, 3.803, 6.733], [4.302, 5.65, 13.444], [8.487, 1.21, 6.93], [7.918, 4.863, 11.2], [3.201, 7.183, 11.533], [0.017, 8.71, 9.105], [6.366, 4.308, 10.986], [3.513, 2.834, 6.139], [3.039, 6.746, 13.12], [7.214, 0.261, 13.058], [0.571, 7.324, 5.694], [4.574, 1.642, 6.512], [4.758, 7.742, 8.533], [5.544, 9.594, 10.685], [1.436, 0.609, 10.436], [8.807, 0.733, 16.082], [6.655, 9.63, 11.931], [0.358, 5.767, 6.133], [1.541, 3.114, 9.795], [1.208, 8.4, 10.288], [5.62, 6.753, 7.595], [9.351, 6.058, 8.659], [1.577, 5.746, 10.063], [8.739, 5.055, 9.794], [4.083, 9.208, 6.118], [4.938, 2.112, 10.558], [9.485, 2.32, 11.983], [9.804, 0.37, 7.352], [9.557, 7.454, 9.42], [4.896, 7.964, 5.394], [0.142, 5.61, 7.754], [4.504, 1.344, 8.117], [6.736, 6.863, 15.099], [9.731, 2.029, 10.394], [0.369, 1.413, 8.057], [4.37, 0.25, 5.694], [4.441, 4.102, 14.073], [9.456, 5.36, 5.398], [8.719, 3.758, 12.06], [3.315, 7.041, 8.699], [2.322, 7.198, 10.125], [8.559, 9.668, 15.51], [8.207, 6.273, 7.545], [3.06, 4.377, 6.453], [7.349, 2.369, 7.141], [6.203, 7.336, 17.129], [9.873, 5.005, 22.55], [6.376, 7.812, 22.606], [7.499, 4.982, 15.476], [1.126, 8.963, 22.174], [9.875, 10.254, 22.551], [8.124, 3.712, 22.179], [3.263, 3.502, 14.983], [1.125, 7.493, 20.784], [1.123, 4.968, 20.592], [2.874, 5.005, 22.546], [8.27, 6.338, 17.009], [4.738, 3.036, 17.402], [2.875, 1.129, 21.076], [7.887, 9.62, 14.039], [8.127, 8.962, 22.179], [6.372, 2.562, 22.606], [6.374, 1.126, 21.081], [1.124, 3.713, 22.174], [8.122, 2.241, 20.792], [4.714, 8.616, 16.732], [2.876, 6.379, 21.076], [8.307, 4.954, 18.53], [4.633, 10.218, 20.593], [6.456, 0.761, 18.664], [2.876, 7.815, 22.601], [4.63, 4.969, 20.594], [4.625, 3.712, 22.176], [2.835, 6.01, 18.92], [9.705, 8.569, 15.463], [1.313, 9.814, 18.521], [8.125, 7.492, 20.79], [4.976, 5.811, 16.84], [2.704, 3.558, 18.659], [8.124, 4.965, 20.596], [4.437, 4.816, 18.447], [1.142, 4.812, 18.383], [3.061, 9.248, 15.561], [4.627, 7.493, 20.788], [9.872, 1.126, 21.079], [2.981, 8.867, 18.888], [7.594, 3.68, 17.076], [3.57, 7.987, 14.043], [1.655, 6.097, 13.483], [8.124, 10.216, 20.596], [7.975, 9.9, 18.572], [6.374, 5.003, 22.553], [9.904, 8.875, 18.397], [6.4, 5.858, 18.914], [1.079, 3.194, 16.698], [1.123, 10.218, 20.592], [10.278, 7.435, 16.983], [9.878, 7.814, 22.602], [4.591, 9.88, 18.466], [4.628, 8.963, 22.177], [1.122, 2.242, 20.785], [10.014, 1.977, 17.272], [1.528, 8.61, 16.732], [4.045, 0.472, 16.665], [9.864, 3.608, 18.534], [6.376, 6.376, 21.08], [4.625, 2.243, 20.787], [9.874, 6.377, 21.078], [6.375, 10.253, 22.555], [2.876, 10.255, 22.545], [8.379, 1.194, 12.466], [2.873, 2.565, 22.6], [0.855, 5.82, 16.652], [2.86, 2.148, 17.238], [2.944, 0.908, 18.939], [9.875, 2.564, 22.603], [9.975, 6.177, 18.922], [2.725, 0.982, 12.275], [7.482, 9.198, 16.652], [0.872, 4.227, 14.462], [5.945, 3.924, 14.688], [1.134, 0.785, 17.138], [0.343, 2.373, 12.862], [6.357, 8.639, 18.812], [6.203, 7.456, 13.062], [6.156, 1.769, 16.146], [9.614, 0.905, 18.9]]}, "structure_after_r2SCAN": {"cell_angstrom": [10.5, 10.5, 28.0], "elements": "Si Si Si O O O O O Si O O O O O O O O O Si O Si O O O Si O O O O O Si O Si O O Si Si O Si Si Si O O O Si O O O Si O O Si O Si Si O O O O O O O O Si O O O Si Si O Si Si Hf O O Hf Hf O Hf O O O O O O Hf O Hf O Hf Hf O O Hf Hf O O O O Hf O O Hf O O O O Hf Hf Hf O Hf O O O O O Hf O O O O O Hf O Hf Hf O Hf O O O Hf O Hf O O O O O Hf O O O Pr O Pr O O O O Pr Pr O", "tags": "1010001100100101101101001010101101011000111101100110110100011001010110001221222122211212222212121222111211211122111121211121212211112222212111211111111111", "positions_angstrom": [[4.944, 3.558, 11.138], [5.356, 6.507, 6.013], [5.636, 1.45, 9.218], [4.18, 5.397, 5.852], [1.628, 4.806, 5.78], [1.114, 8.47, 7.947], [6.267, 0.023, 9.526], [6.202, 0.877, 13.821], [8.049, 5.33, 6.225], [6.78, 2.412, 8.678], [2.53, -0.011, 14.173], [6.089, 2.103, 6.161], [2.906, 4.525, 8.076], [4.181, 9.943, 11.221], [0.042, 10.028, 6.148], [9.287, 4.467, 14.512], [4.393, 3.11, 12.62], [6.75, 5.894, 5.419], [2.406, 4.396, 9.575], [5.548, 8.066, 9.932], [1.043, 8.726, 6.355], [7.753, 6.086, 12.068], [2.514, 9.02, 5.795], [9.442, 9.755, 8.481], [0.666, 1.706, 9.63], [4.476, 9.098, 7.699], [3.758, 4.393, 10.475], [7.927, 3.803, 6.733], [4.388, 5.519, 13.373], [8.487, 1.21, 6.93], [7.914, 4.779, 11.157], [3.271, 7.101, 11.464], [0.017, 8.71, 9.105], [6.341, 4.289, 10.932], [3.513, 2.834, 6.139], [3.156, 6.65, 13.042], [7.302, 0.135, 12.963], [0.571, 7.324, 5.694], [4.574, 1.642, 6.512], [4.758, 7.742, 8.533], [5.572, 9.562, 10.612], [1.399, 0.519, 10.38], [8.863, 0.5, 15.919], [6.694, 9.564, 11.829], [0.358, 5.767, 6.133], [1.586, 3.048, 9.81], [1.202, 8.339, 10.284], [5.62, 6.753, 7.595], [9.351, 6.058, 8.659], [1.576, 5.698, 10.064], [8.76, 5.016, 9.774], [4.083, 9.208, 6.118], [4.957, 2.051, 10.543], [9.509, 2.242, 11.924], [9.804, 0.37, 7.352], [9.541, 7.458, 9.409], [4.896, 7.964, 5.394], [0.142, 5.61, 7.754], [4.504, 1.344, 8.117], [6.795, 6.704, 14.952], [9.732, 1.992, 10.334], [0.369, 1.413, 8.057], [4.37, 0.25, 5.694], [4.519, 3.978, 14.024], [9.456, 5.36, 5.398], [8.609, 3.589, 11.993], [3.315, 7.041, 8.699], [2.322, 7.155, 10.106], [8.631, 9.44, 15.332], [8.207, 6.273, 7.545], [3.06, 4.377, 6.453], [7.349, 2.369, 7.141], [6.253, 7.126, 16.942], [9.964, 4.758, 22.338], [6.467, 7.565, 22.393], [7.626, 4.853, 15.229], [1.218, 8.716, 21.962], [9.966, 10.008, 22.339], [8.215, 3.465, 21.967], [3.346, 3.37, 14.947], [1.216, 7.246, 20.572], [1.214, 4.722, 20.38], [2.965, 4.758, 22.333], [8.358, 6.128, 16.816], [4.847, 2.838, 17.269], [2.966, 0.882, 20.863], [7.899, 9.406, 13.89], [8.218, 8.715, 21.966], [6.463, 2.315, 22.394], [6.465, 0.879, 20.869], [1.215, 3.466, 21.962], [8.213, 1.994, 20.58], [4.805, 8.441, 16.551], [2.967, 6.132, 20.864], [8.406, 4.721, 18.305], [4.724, 9.971, 20.381], [6.572, 0.547, 18.428], [2.967, 7.568, 22.389], [4.721, 4.722, 20.382], [4.716, 3.466, 21.964], [2.904, 5.788, 18.725], [9.794, 8.363, 15.228], [1.403, 9.615, 18.307], [8.216, 7.245, 20.578], [4.992, 5.629, 16.645], [2.768, 3.337, 18.427], [8.215, 4.719, 20.383], [4.513, 4.608, 18.247], [1.22, 4.598, 18.18], [3.15, 9.14, 15.377], [4.718, 7.246, 20.575], [9.964, 0.88, 20.866], [3.068, 8.665, 18.67], [7.818, 3.436, 16.785], [3.791, 7.903, 13.888], [1.76, 6.08, 13.46], [8.215, 9.97, 20.384], [8.072, 9.65, 18.371], [6.465, 4.756, 22.341], [9.991, 8.643, 18.188], [6.49, 5.602, 18.695], [1.122, 3.005, 16.478], [1.214, 9.971, 20.38], [10.367, 7.239, 16.756], [9.969, 7.567, 22.39], [4.676, 9.684, 18.256], [4.72, 8.716, 21.964], [1.214, 1.995, 20.572], [10.091, 1.774, 17.093], [1.613, 8.434, 16.523], [4.158, 0.302, 16.436], [9.965, 3.374, 18.377], [6.467, 6.129, 20.867], [4.716, 1.996, 20.574], [9.965, 6.131, 20.865], [6.466, 10.006, 22.342], [2.967, 10.008, 22.332], [8.535, 1.015, 12.44], [2.964, 2.318, 22.388], [0.954, 5.626, 16.457], [2.95, 1.978, 16.982], [3.048, 0.695, 18.717], [9.966, 2.317, 22.391], [10.057, 5.946, 18.713], [2.756, 0.95, 12.152], [7.577, 8.941, 16.47], [0.994, 4.153, 14.337], [6.027, 3.741, 14.578], [1.228, 0.606, 16.944], [0.402, 2.372, 12.745], [6.448, 8.42, 18.633], [6.251, 7.416, 12.943], [6.309, 1.614, 16.044], [9.723, 0.664, 18.701]]}, "notes_on_the_results": {"known_limit": "Where our DFT code holds a lanthanide's 4f shell in the core, it uses pslibrary's PAW files with an added f projector. That projector was set by agreement with VASP, so a repeat in VASP isn't wholly independent. "}, "run_times": ["melt and quench of 2 cells with the learned potential PET-MAD, 64 runs (154 atoms): 2,975 to 7,373 s each on 4 vCPUs (AMD EPYC, Intel Xeon).", "r²SCAN relaxation in our DFT code, 128 runs (154 atoms): 126 to 710 s each on 16 vCPUs (AMD EPYC, Intel Xeon).", "HSE06 single point in our DFT code, 4 runs (154 atoms): 412 to 942 s each on 16 vCPUs (AMD EPYC, Intel Xeon)."]}